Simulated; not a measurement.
{"formula": "Mg2V(PO4)(P2O7)", "space_group": "P2_1/c", "property": "relaxed structure and formation energy", "method": {"name": "r²SCAN+U (U = 1 eV on V)", "program": "dft", "known_error": "On oxides and halides with a U in our tests, it missed measured formation enthalpies by 0.03 eV per atom and volumes by 1% on average. Its competing phases and elements may have used any of our builds. Put on one zero, their energies agreed within 0.13 meV per atom in nine of ten, but about one magnetic run in fifty ended in another state."}, "notes": ["A learned potential took the relaxation's first steps, and DFT finished it. No distortion of lower symmetry was looked for, except any that an order of spins or orbitals brings, so the crystal may be unstable against one.", "The hull is built from a list of measured and predicted phases of these elements, in the same method. Most of those were relaxed by a learned potential and then loosely by DFT, which in a few left the potential's cell as it was.", "The energies of the metals with a U, and of O₂, F₂ and Cl₂, each have a shift that is fitted to measured formation enthalpies.", "A label such as Mg1 counts that element's sites, in the structure's order.", "The formation energy is relative to hcp Mg, V's fitted energy, black P (measured enthalpies usually start from red P or else from white P, which lies higher) and O₂'s fitted energy.", "In our tests on oxides, the gap in r²SCAN with a U missed measured ones by 0.5 eV on average, and was about as often too wide as too narrow.", "r²SCAN+U can choose the wrong magnetic order, or give one to a crystal that really has none."], "caution": "Some of these results are doubtful; see the notes after them.", "values": {"formation_energy_eV_per_atom": -2.688, "energy_above_hull_meV_per_atom": 75, "band_gap_eV": 1.74, "gap_is_direct": true, "least_direct_gap_eV": 1.74, "density_g_per_cm3": 3.12, "volume_Å3_per_atom": 11.52, "magnetic_order": "ferromagnetic", "kind_of_order_is_decided_in_this_method": false, "net_moment_μB_per_formula_unit": 2.0, "dimensions_of_bonding": 3, "is_polar": false, "nearest_neighbours_Å": {"P–O": 1.49, "V–O": 1.94, "Mg–O": 1.95}, "neighbours": {"Mg1": "5 O at 1.97 to 2.17 Å", "Mg2": "5 O (4 at 1.95 to 2.11 and 1 at 2.55 Å)", "V": "6 O at 1.94 to 2.08 Å [VO₆ octahedron, angles 79 to 103°]", "P1, P2 and P3": "4 O at 1.49 to 1.63 Å", "O1 and O6": "1 P at 1.53 Å and 2 Mg at 1.95 to 2.17 Å", "O2, O8 and O10": "1 P at 1.53 to 1.56 Å, 1 Mg at 2.07 to 2.16 Å and 1 V at 2.01 to 2.08 Å", "O3 and O4": "1 P at 1.49 to 1.51 Å and 1 Mg at 1.97 Å", "O5": "2 P at 1.58 and 1.63 Å (133° apart)", "O7": "1 P at 1.53 Å, 1 V at 2.08 Å (P–O–V 120°) and 1 Mg at 2.55 Å", "O9 and O11": "1 P at 1.52 Å and 1 V at 1.94 to 1.97 Å (P–O–V 128 to 140°)"}, "shortest_distances_of_other_pairs_Å": {"Mg–Mg": 3.17, "Mg–V": 3.19}, "lowest_mixture_of_other_formulas": [{"formula": "Mg2P2O7", "space_group": "P2_1/c", "share_of_atoms": 0.647, "formation_energy_eV_per_atom": -2.866, "structure_is_from": "the Materials Project"}, {"formula": "VPO4", "space_group": "Cmcm", "share_of_atoms": 0.353, "formation_energy_eV_per_atom": -2.574, "structure_is_from": "the Materials Project"}], "energy_above_that_mixture_meV_per_atom": 75}, "structure": {"cell": {"a": 6.29, "b": 7.03, "c": 17.918, "beta": 98.47}, "sites": [["Mg", "4e", 0.1012, 0.1026, 0.0758], ["Mg", "4e", 0.1578, 0.0404, 0.7381], ["V", "4e", 0.4342, 0.665, 0.1263], ["P", "4e", 0.091, 0.1864, 0.4079], ["P", "4e", 0.3092, 0.037, 0.2163], ["P", "4e", 0.3278, 0.671, 0.9432], ["O", "4e", 0.0457, 0.1589, 0.9633], ["O", "4e", 0.116, 0.6072, 0.137], ["O", "4e", 0.1504, 0.574, 0.7549], ["O", "4e", 0.1781, 0.6905, 0.3993], ["O", "4e", 0.1918, 0.0177, 0.46], ["O", "4e", 0.2111, 0.2252, 0.1855], ["O", "4e", 0.2456, 0.2514, 0.355], ["O", "4e", 0.349, 0.5643, 0.6425], ["O", "4e", 0.4154, 0.7427, 0.0215], ["O", "4e", 0.4677, 0.5688, 0.2344], ["O", "4e", 0.4927, 0.0984, 0.5976]], "relaxed_in": "r²SCAN+U (U = 1 eV on V)", "before_relaxation": {"source": "a calculated one from the Materials Project", "space_group": "P2_1/c", "cell": {"a": 6.328, "b": 7.176, "c": 18.509, "beta": 98.79}, "sites": [["Mg", "4e", 0.1058, 0.0962, 0.076], ["Mg", "4e", 0.1515, 0.0435, 0.7278], ["V", "4e", 0.4388, 0.6609, 0.1248], ["P", "4e", 0.0925, 0.1842, 0.4121], ["P", "4e", 0.3108, 0.0316, 0.2165], ["P", "4e", 0.3229, 0.6688, 0.946], ["O", "4e", 0.0494, 0.1576, 0.9641], ["O", "4e", 0.1164, 0.6046, 0.1316], ["O", "4e", 0.1455, 0.5732, 0.753], ["O", "4e", 0.1662, 0.7012, 0.4021], ["O", "4e", 0.1933, 0.0204, 0.4644], ["O", "4e", 0.2182, 0.2186, 0.1849], ["O", "4e", 0.2453, 0.2398, 0.3591], ["O", "4e", 0.3525, 0.5705, 0.6449], ["O", "4e", 0.4103, 0.7465, 0.0214], ["O", "4e", 0.4684, 0.5607, 0.2328], ["O", "4e", 0.4994, 0.0994, 0.5952]]}}, "notes_on_the_results": {"notes": ["Another state ties with parallel spins, which are shown by convention.", "The lowest orders that were compared lie within 1 meV per magnetic atom of each other, so in this method the crystal would order only below about 10 K, if at all, unless other pairs of spins couple more strongly.", "Through its 5 O, Mg1 shares edges with 1 Mg and 1 P, and corners with 1 Mg (Mg–O–Mg 136°), 1 V and 3 P. Through its 5 O, Mg2 shares an edge with 1 V, and corners with 1 Mg (Mg–O–Mg 136°), 1 V and 5 P. Through its 6 O, V shares an edge with 1 Mg, and corners with 2 Mg and 6 P. Through its 4 O, P1 shares corners with 4 Mg, 2 V and 1 P (P–O–P 133°). Through its 4 O, P2 shares an edge with 1 Mg, and corners with 3 Mg and 2 V. Through its 4 O, P3 shares corners with 1 Mg, 2 V and 1 P (P–O–P 133°).", "No other structure of this formula was found to lie lower.", "The magnetic order is undecided, since the lowest states are too close to rank with confidence.", "The gap depends on the order: in r²SCAN+U and on the same k-points, another state, with opposed spins and no net moment, has a gap that is 0.12 eV wider.", "Occupations of the d shells' natural orbitals, out of 1 for each spin, with U = 1 eV on V: V, majority 0.99 × 2, 0.26, 0.19, 0.13 and minority 0.21, 0.18, 0.09, 0.06 × 2.", "The electrons with a U may settle in several states, and this is the lowest that a search found in this cell.", "The band gap is direct, at a point near k = (0.4, 0, 0.12). Both edges of the gap belong to the majority spin. The valence bands are as high at a point near k = (0.32, 0.39, −0.24), to within 0.01 eV. The conduction bands are as low at the zone-boundary point k = (0.5, 0, 0), to within 0.01 eV. Here k is in the reciprocal axes of the conventional cell."]}, "run_times": {"relaxation_and_ground_state": ["The learned potential PET-OMat, first guess at the structure, which DFT may not use (68 atoms): 13 s on 4 vCPUs (Intel Xeon).", "r²SCAN+U single point, 23 runs: from 8 s (68 atoms, 12 k-points, light settings) to 2.4 min (68 atoms, 48 k-points, spin-polarised) on 16 vCPUs, summing to 19 min.", "r²SCAN+U search for the lowest filling of the orbitals, 2 runs (68 atoms, 4 k-points, spin-polarised, light settings): 16 s to 1.9 min each on 16 vCPUs (AMD EPYC).", "r²SCAN+U relaxation (68 atoms, 12 k-points, spin-polarised, 9 steps): 77 s on 16 vCPUs (Intel Xeon).", "r²SCAN+U single point with band energies, 2 runs (68 atoms, 48 k-points, spin-polarised): 59 s (bands at 58 k-points) and 2.5 min (bands at 32 k-points) on 16 vCPUs.", "Together these used 6.9 vCPU-hours."]}}